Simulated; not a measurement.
{"formula": "La2MgO4", "space_group": "I4/mmm", "property": "Seebeck coefficient against doping and temperature", "of": {"carriers": "holes"}, "method": {"name": "Boltzmann equation at a constant relaxation time, on HSE06's bands with spin–orbit coupling, as our own script fitted them to its levels and r²SCAN's", "program": "The DFT code and BoltzTraP2 26.3.1", "known_error": "In our only tests with gaps over 1 eV in r²SCAN, on three oxides and TiCoSb, whose gaps reach 2.2 eV, it fell short of all 14 measured coefficients, typically by a third."}, "notes": ["BoltzTraP2 interpolated the bands from 177 k-points that symmetry leaves distinct, and misses further points near the edges by about 1 meV.", "Each mass is that of one parabolic band with as many holes and the same conductivity or Seebeck coefficient.", "The values without an axis are for grains of all orientations side by side.", "While one sign of carrier conducts, the coefficient depends on how the relaxation time changes with energy, and not on its length. The second set of values has scattering in proportion to the density of states, which in doped crystals missed measurements by more, nearly always falling short, and sometimes had the wrong sign.", "Doping only moves the Fermi level in the static crystal's bands, which is crude at 10²¹ per cm³. Phonon drag and polarons are left out, and whether the crystal can be so doped or so heated isn't calculated.", "The remaining notes are on the crystal's structure and ground state.", "The gap in r²SCAN is typically 20 to 30% too narrow, by our tests."], "caution": "Some of these results are doubtful; see the notes after them.", "structure": {"cell": {"a": 3.892, "c": 12.539}, "sites": [["La", "4e", 0, 0, 0.363], ["Mg", "2a", 0, 0, 0], ["O", "4c", 0, 0.5, 0], ["O", "4e", 0, 0, 0.1773]], "relaxed_in": "r²SCAN", "starting_structure": "a calculated one from the Alexandria database"}, "values": {"net_doping_per_cm3": [1e+18, 1e+19, 1e+20, 1e+21], "seebeck_coefficient_microvolt_per_K": {"300 K": [683, 484, 286, 95], "600 K": [754, 555, 358, 169], "900 K": [814, 616, 419, 229]}, "seebeck_coefficient_with_scattering_by_density_of_states_microvolt_per_K": {"300 K": [672, 473, 274, 71], "600 K": [716, 518, 318, 117], "900 K": [756, 558, 360, 163]}, "seebeck_coefficient_by_axis_microvolt_per_K": {"a": {"300 K": [722, 524, 326, 136], "600 K": [828, 630, 433, 245], "900 K": [893, 694, 496, 302]}, "c": {"300 K": [674, 476, 277, 82], "600 K": [725, 526, 328, 129], "900 K": [762, 563, 365, 167]}}, "conductivity_over_relaxation_time_1e18_per_ohm_m_s": {"300 K": [0.015, 0.15, 1.5, 14], "600 K": [0.013, 0.13, 1.2, 11], "900 K": [0.01, 0.1, 1.0, 9.6]}, "conductivity_over_relaxation_time_by_axis_1e18_per_ohm_m_s": {"a": {"300 K": [0.0039, 0.039, 0.4, 5.0], "600 K": [0.0052, 0.052, 0.53, 5.9], "900 K": [0.0063, 0.063, 0.63, 6.6]}, "c": {"300 K": [0.036, 0.36, 3.6, 31], "600 K": [0.027, 0.27, 2.7, 23], "900 K": [0.019, 0.19, 1.8, 16]}}, "fermi_level_below_the_valence_band_top_eV": {"300 K": [-0.15, -0.09, -0.03, 0.06], "600 K": [-0.35, -0.23, -0.11, 0.03], "900 K": [-0.57, -0.39, -0.21, -0.02]}, "conductivity_mass_in_electron_masses": {"300 K": [1.9, 1.9, 1.9, 2.0], "600 K": [2.2, 2.2, 2.3, 2.5], "900 K": [2.7, 2.7, 2.7, 2.9]}, "seebeck_mass_in_electron_masses": {"300 K": [4.3, 4.3, 4.2, 3.4], "600 K": [3.8, 3.8, 3.7, 3.6], "900 K": [4.0, 4.0, 4.0, 4.1]}, "highest_power_factor_over_relaxation_time_1e10_W_per_m_K2_s": {"300 K": 16, "600 K": 33, "900 K": 51}, "doping_at_that_power_factor_per_cm3": {"300 K": 4e+20, "600 K": 1e+21, "900 K": 1e+21}, "seebeck_coefficient_at_that_power_factor_microvolt_per_K": {"300 K": 171, "600 K": 169, "900 K": 229}, "gap_of_these_bands_eV": 3.81}, "ground_state": {"method": "r²SCAN", "program": "dft", "energy_above_hull_meV_per_atom": 42, "magnetic_order": "none"}, "notes_on_the_results": {"notes": ["The bands are r²SCAN's, corrected by a fit to HSE06's own levels at 58 k-points. Near the edges the fit misses a point that is left out of it by about 3 meV, on average.", "The bands have a gap of 3.81 eV, against a gap of 2.86 eV in r²SCAN with spin–orbit coupling. HSE06 places f bands only roughly, so these results would be unreliable if the narrow f bands of La lay near a band edge, which this calculation doesn't tell.", "Within 0.3 eV of their top, the valence bands have maxima at Γ (one valley), at the zone-boundary point k = (0, 0, 1) (one valley, 0.10 eV lower), at the zone-boundary point k = (0, 0, 1) (one valley, 0.21 eV lower), at Γ (one valley, 0.21 eV lower) and further off at other points. Here k is in the reciprocal axes of the conventional cell. Valleys with a barrier of under 15 meV between them count as one.", "The highest power factor is sought among the dopings of 10¹⁷ to 10²¹ per cm³ that give the coefficient the carriers' own sign, and leave the Fermi level within 0.5 eV of the gap. At 600 and 900 K it is still rising at one of those limits.", "The remaining notes are on the crystal's structure and ground state.", "Another structure of this formula, one from the Materials Project in space group Cmce, lies 7 meV per atom below the crystal."]}, "run_times": {"this_property": ["r²SCAN+SOC single point with band energies, 2 runs (7 atoms, 100 k-points): 8 s (bands at 48 k-points) and 10 s (bands at 120 k-points) on 16 vCPUs (AMD EPYC).", "r²SCAN+SOC single point with band energies, 3 runs (7 atoms, 100 k-points): from 9 s (bands at 12 k-points) to 13 s (bands at 42 k-points) on 4 vCPUs (AMD EPYC), summing to 32 s.", "Gaussian-process model of a hybrid's correction to the bands, 3 runs: 1 to 3 s each on 4 vCPUs (AMD EPYC), summing to 6 s.", "HSE06+SOC single point with band energies, 2 runs (7 atoms, 75 k-points, light settings): 34 s (bands at 26 k-points) and 36 s (bands at 20 k-points) on 16 vCPUs (AMD EPYC).", "BoltzTraP2, band interpolation and Boltzmann transport (7 atoms, 7 bands, 177 irreducible k-points): 9 s on 4 vCPUs (AMD EPYC).", "BoltzTraP2, band interpolation and search for valleys (7 atoms, 7 bands, 177 irreducible k-points): 4 s on 4 vCPUs (AMD EPYC).", "Together these used 27 vCPU-minutes."]}}